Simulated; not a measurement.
{"formula": "BiB3O6", "space_group": "C2", "property": "the elastic constants, and the bulk, shear and Young's moduli", "method": {"name": "small strains, starting from the crystal as relaxed in PBE", "program": "our DFT code", "run_in": "PBE", "as_run": ["Our DFT code strained the relaxed crystal, in PBE."], "by_quantity": ["bulk modulus: PBE, Hill's mean"], "in_general": "The cell is strained slightly along each independent direction, its atoms are relaxed, and the elastic constants are read from the stresses, in the ground state's own method and magnetic order. The moduli are Hill's means for a dense polycrystal at 0 K. They say how a perfect crystal gives at first, and nothing of when it yields or breaks. Our DFT code, VASP or ABINIT gives the forces and stresses, and our own scripts fit the constants to them. Outside our DFT code they also relax the atoms, and they correct VASP's stress for its cutoff."}, "notes": ["Our DFT code strained the relaxed crystal, in PBE."], "caution": "Some of these results are doubtful; see the notes after them.", "structure": {"cell": {"a": 6.887, "b": 5.577, "c": 6.697, "beta": 105.04}, "sites": [["Bi", "2a", 0, 0, 0], ["B", "2b", 0, 0.7678, 0.5], ["B", "4c", 0.2516, 0.598, 0.3063], ["O", "4c", 0.0945, 0.9266, 0.6811], ["O", "4c", 0.1552, 0.6154, 0.4565], ["O", "4c", 0.2171, 0.725, 0.1234]], "relaxed_in": "PBE", "starting_structure": "a measured one from the Crystallography Open Database"}, "values": {"bulk_modulus_in_GPa": 48, "shear_modulus_in_GPa": 24, "Young's_modulus_in_GPa": 62}, "notes_on_the_results": {"notes": ["Elastic constants in GPa (atoms relaxed under strains of about 1%, x along a and y in the plane of a and b): C₁₁ = 159, C₁₂ = 67.4, C₁₃ = 59.0, C₂₂ = 49.5, C₂₃ = 12.8, C₃₃ = 117, C₄₄ = 7.2, C₅₅ = 60.2, C₆₆ = 63.9, C₁₅ = −49.8, C₂₅ = −2.0, C₃₅ = −60.4, C₄₆ = −8.9.", "A polycrystal, by Hill's mean: bulk modulus 48.4 GPa, shear modulus 24.3 GPa, Young's modulus 62.5 GPa, Poisson's ratio 0.28. The crystal is so anisotropic that the mean is only a rough guide, since Reuss's and Voigt's bounds put the bulk modulus between 29.7 and 67.1 GPa and the shear modulus between 10.0 and 38.6 GPa."]}, "run_times": {"this_calculation": ["Our DFT code, PBE relaxation in a fixed cell for the elastic constants, 5 runs (10 atoms, 192 k-points): from 8 s (2 steps) to 63 s (6 steps) on 4 vCPUs, summing to 2.8 min.", "Our DFT code, PBE relaxation in a fixed cell for the elastic constants, 4 runs (10 atoms, 192 k-points): from 19 s (8 steps) to 44 s (7 steps) on 16 vCPUs, summing to 2.2 min.", "Together these used 46 vCPU-minutes."]}}